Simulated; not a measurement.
{"material": "amorphous Al₀.₈In₀.₂O₁.₅ on 4H-SiC", "family": "amorphous insulators on GaN and silicon carbide", "design": {"channel": "4H-SiC", "host": "Al", "guest": "In", "share": 0.2, "nitrogen": 0}, "what": "one periodic stack of amorphous Al₀.₈In₀.₂O₁.₅ and 4H-SiC(0001), with two interfaces", "formula": "Al37In9C120H24O81Si120", "method": "Quenched from the melt with the learned potential PET-MAD, and partly relaxed in r²SCAN with the channel's inner planes held. The barriers use this stack's line-up, HSE06 edges for the channel, and dielectric-dependent PBE0 edges for the vibrating glass. The channel is two mirrored halves, whose backs are capped with hydrogen and face each other across a gap.", "check_against_measurements": {"summary": "Barriers for holes were compared with 18 photoemission values from three groups, mostly of simple oxides on GaN. A change of insulator within one group's values was 0.63 eV off, against 1.03 eV for predicting no change, but among the metal oxides alone it was hardly better than predicting no change. Barriers for electrons failed the same check (1.6 eV off, no better than no change), and oxynitrides, the interface's own dipole and the other properties are unchecked.", "properties": {"barrier for holes": {"bar": "missed, with an error in a change of 0.63 eV, where 0.5 was allowed and predicting no change gives 1.03", "least_change_taken_as_resolved": "0.65 eV"}}, "failed": {"barrier for electrons": "an error in a change of 1.63 eV, against a bar of 0.50 and 1.60 for predicting no change"}}, "known_limit": "Against 12 measured cases on GaN and SiC, ten of this method's conduction edges were within about 0.8 eV, as often high as low. MgO's was about 3 eV too low, and that of an oxide of Al and Ti 1.5 eV too high. So a change in the barrier for electrons between insulators was no better than predicting none.", "caveats": ["By our own rule, a cell is partly crystallised if its cations' strongest Bragg peak is over half a perfect crystal's. Glassy ones have 0.15 to 0.4 of it, and some lie between.", "The hybrid's gaps of these glasses can miss those of real films by about 2 eV either way. Silica's is 9.9 eV against a measured 8.9 (Afanas'ev and Stesmans, 2000), and MgO's barriers on GaN are 2.3 eV for holes and 0.1 for electrons, against a measured 1.2 and 2.8 (Supardan and colleagues, 2019)."], "against_photoemission": "This very pair wasn't compared. In the check's Al₂O₃ on 4H-SiC, the insulator's conduction edge over the channel's valence edge is 0.82 eV below one group's measured value, and the barrier for holes is 0.71 eV above one group's measured value. This design may miss by another amount.", "quench_ps": 13.8, "partly_crystallised": false, "strongest_bragg_peak_of_the_cations": 0.173, "barriers_ev": {"electrons": -0.355, "holes": 2.792}, "r2scan_gap_at_one_k_point_ev": 2.071, "largest_force_left_ev_angstrom": 0.141, "structure_from_learned_potential": {"lattice_angstrom": [[9.228, 5.328, 0.0], [-9.228, 5.328, 0.0], [0.0, 0.0, 44.977]], "sites_fractional": [["Si", 0.0003, 0.4948, 0.6106], ["Si", 0.167, 0.8289, 0.6088], ["Si", 0.0028, 0.9995, 0.6105], ["Si", 0.169, 0.3286, 0.6077], ["Si", 0.3327, 0.6626, 0.6084], ["Si", 0.3355, 0.1633, 0.609], ["Si", 0.5014, 0.4972, 0.6087], ["Si", 0.6638, 0.8322, 0.6112], ["Si", 0.5034, 0.004, 0.6103], ["Si", 0.6718, 0.3309, 0.6082], ["Si", 0.8254, 0.6606, 0.6087], ["Si", 0.837, 0.163, 0.6082], ["C", 0.1653, 0.6626, 0.5956], ["C", 0.3335, 0.9967, 0.5954], ["C", 0.1672, 0.1623, 0.595], ["C", 0.3345, 0.4961, 0.5945], ["C", 0.4994, 0.8339, 0.5963], ["C", 0.5023, 0.3308, 0.5955], ["C", 0.6638, 0.6658, 0.5952], ["C", 0.8345, 0.9944, 0.5961], ["C", 0.6695, 0.1641, 0.5946], ["C", 0.8361, 0.5, 0.5953], ["C", 0.9979, 0.8298, 0.5969], ["C", 0.0036, 0.332, 0.5949], ["Si", 0.1661, 0.6657, 0.5535], ["Si", 0.3336, 0.9993, 0.5534], ["Si", 0.1662, 0.1657, 0.5531], ["Si", 0.3334, 0.4993, 0.5529], ["Si", 0.5002, 0.834, 0.5539], ["Si", 0.5003, 0.3329, 0.5534], ["Si", 0.6659, 0.6668, 0.5533], ["Si", 0.8334, 0.9986, 0.5538], ["Si", 0.6668, 0.1658, 0.5532], ["Si", 0.8341, 0.5001, 0.5534], ["Si", 0.9993, 0.8329, 0.5538], ["Si", 0.0007, 0.3336, 0.5532], ["C", 0.1667, 0.5, 0.5394], ["C", 0.3333, 0.8333, 0.5394], ["C", 0.1667, 1.0, 0.5394], ["C", 0.3333, 0.3333, 0.5394], ["C", 0.5, 0.6667, 0.5394], ["C", 0.5, 0.1667, 0.5394], ["C", 0.6667, 0.5, 0.5394], ["C", 0.8333, 0.8333, 0.5394], ["C", 0.6667, 1.0, 0.5394], ["C", 0.8333, 0.3333, 0.5394], ["C", 0.0, 0.6667, 0.5394], ["C", 0.0, 0.1667, 0.5394], ["Si", 0.1667, 0.5, 0.4973], ["Si", 0.3333, 0.8333, 0.4973], ["Si", 0.1667, 1.0, 0.4973], ["Si", 0.3333, 0.3333, 0.4973], ["Si", 0.5, 0.6667, 0.4973], ["Si", 0.5, 0.1667, 0.4973], ["Si", 0.6667, 0.5, 0.4973], ["Si", 0.8333, 0.8333, 0.4973], ["Si", 0.6667, 1.0, 0.4973], ["Si", 0.8333, 0.3333, 0.4973], ["Si", 0.0, 0.6667, 0.4973], ["Si", 0.0, 0.1667, 0.4973], ["C", 0.1667, 0.6667, 0.4833], ["C", 0.3333, 0.0, 0.4833], ["C", 0.1667, 0.1667, 0.4833], ["C", 0.3333, 0.5, 0.4833], ["C", 0.5, 0.8333, 0.4833], ["C", 0.5, 0.3333, 0.4833], ["C", 0.6667, 0.6667, 0.4833], ["C", 0.8333, 0.0, 0.4833], ["C", 0.6667, 0.1667, 0.4833], ["C", 0.8333, 0.5, 0.4833], ["C", 0.0, 0.8333, 0.4833], ["C", 0.0, 0.3333, 0.4833], ["Si", 0.1667, 0.6667, 0.4413], ["Si", 0.3333, 0.0, 0.4413], ["Si", 0.1667, 0.1667, 0.4413], ["Si", 0.3333, 0.5, 0.4413], ["Si", 0.5, 0.8333, 0.4413], ["Si", 0.5, 0.3333, 0.4413], ["Si", 0.6667, 0.6667, 0.4413], ["Si", 0.8333, 0.0, 0.4413], ["Si", 0.6667, 0.1667, 0.4413], ["Si", 0.8333, 0.5, 0.4413], ["Si", 0.0, 0.8333, 0.4413], ["Si", 0.0, 0.3333, 0.4413], ["C", 1.0, 0.5, 0.4275], ["C", 0.1667, 0.8333, 0.4275], ["C", 0.0, 0.0, 0.4275], ["C", 0.1667, 0.3333, 0.4275], ["C", 0.3333, 0.6667, 0.4275], ["C", 0.3333, 0.1667, 0.4275], ["C", 0.5, 0.5, 0.4275], ["C", 0.6667, 0.8333, 0.4275], ["C", 0.5, 1.0, 0.4275], ["C", 0.6667, 0.3333, 0.4275], ["C", 0.8333, 0.6667, 0.4275], ["C", 0.8333, 0.1667, 0.4275], ["Si", 1.0, 0.5, 0.3854], ["Si", 0.1667, 0.8333, 0.3854], ["Si", 0.0, 0.0, 0.3854], ["Si", 0.1667, 0.3333, 0.3854], ["Si", 0.3333, 0.6667, 0.3854], ["Si", 0.3333, 0.1667, 0.3854], ["Si", 0.5, 0.5, 0.3854], ["Si", 0.6667, 0.8333, 0.3854], ["Si", 0.5, 1.0, 0.3854], ["Si", 0.6667, 0.3333, 0.3854], ["Si", 0.8333, 0.6667, 0.3854], ["Si", 0.8333, 0.1667, 0.3854], ["C", 0.1667, 0.6667, 0.3713], ["C", 0.3333, 0.0, 0.3713], ["C", 0.1667, 0.1667, 0.3713], ["C", 0.3333, 0.5, 0.3713], ["C", 0.5, 0.8333, 0.3713], ["C", 0.5, 0.3333, 0.3713], ["C", 0.6667, 0.6667, 0.3713], ["C", 0.8333, 0.0, 0.3713], ["C", 0.6667, 0.1667, 0.3713], ["C", 0.8333, 0.5, 0.3713], ["C", 0.0, 0.8333, 0.3713], ["C", 0.0, 0.3333, 0.3713], ["H", 0.1667, 0.6667, 0.3476], ["H", 0.3333, 0.0, 0.3476], ["H", 0.1667, 0.1667, 0.3476], ["H", 0.3333, 0.5, 0.3476], ["H", 0.5, 0.8333, 0.3476], ["H", 0.5, 0.3333, 0.3476], ["H", 0.6667, 0.6667, 0.3476], ["H", 0.8333, 0.0, 0.3476], ["H", 0.6667, 0.1667, 0.3476], ["H", 0.8333, 0.5, 0.3476], ["H", 0.0, 0.8333, 0.3476], ["H", 0.0, 0.3333, 0.3476], ["Si", 0.999, 0.5029, 0.9992], ["Si", 0.1647, 0.8354, 0.9984], ["Si", 0.0065, 0.0075, 0.0014], ["Si", 0.1697, 0.3404, 0.9992], ["Si", 0.3345, 0.6741, 0.0004], ["Si", 0.3341, 0.1711, 0.9994], ["Si", 0.5014, 0.5068, 0.0001], ["Si", 0.6687, 0.8419, 0.9985], ["Si", 0.4978, 0.0055, 0.0003], ["Si", 0.6643, 0.3446, 0.9988], ["Si", 0.8358, 0.6743, 0.9996], ["Si", 0.8322, 0.1718, 0.9993], ["C", 0.1656, 0.6701, 0.0135], ["C", 0.3301, 0.0025, 0.0137], ["C", 0.17, 0.1736, 0.0139], ["C", 0.3352, 0.5059, 0.0144], ["C", 0.5029, 0.8403, 0.0137], ["C", 0.4986, 0.3385, 0.014], ["C", 0.6684, 0.6736, 0.0129], ["C", 0.836, 0.0056, 0.0137], ["C", 0.6667, 0.1753, 0.0126], ["C", 0.8329, 0.5055, 0.0135], ["C", 0.0009, 0.8381, 0.0139], ["C", 0.0003, 0.3365, 0.0131], ["Si", 0.1664, 0.6673, 0.0556], ["Si", 0.3322, 1.0, 0.0556], ["Si", 0.1675, 0.1681, 0.0559], ["Si", 0.3336, 0.5007, 0.056], ["Si", 0.5007, 0.8344, 0.0557], ["Si", 0.4997, 0.334, 0.0559], ["Si", 0.6669, 0.668, 0.0555], ["Si", 0.8335, 0.0008, 0.0558], ["Si", 0.6669, 0.1687, 0.0554], ["Si", 0.833, 0.5006, 0.0556], ["Si", 0.0002, 0.8339, 0.0559], ["Si", 0.0001, 0.3338, 0.0555], ["C", 0.1667, 0.5, 0.0699], ["C", 0.3333, 0.8333, 0.0699], ["C", 0.1667, 1.0, 0.0699], ["C", 0.3333, 0.3333, 0.0699], ["C", 0.5, 0.6667, 0.0699], ["C", 0.5, 0.1667, 0.0699], ["C", 0.6667, 0.5, 0.0699], ["C", 0.8333, 0.8333, 0.0699], ["C", 0.6667, 1.0, 0.0699], ["C", 0.8333, 0.3333, 0.0699], ["C", 0.0, 0.6667, 0.0699], ["C", 0.0, 0.1667, 0.0699], ["Si", 0.1667, 0.5, 0.112], ["Si", 0.3333, 0.8333, 0.112], ["Si", 0.1667, 1.0, 0.112], ["Si", 0.3333, 0.3333, 0.112], ["Si", 0.5, 0.6667, 0.112], ["Si", 0.5, 0.1667, 0.112], ["Si", 0.6667, 0.5, 0.112], ["Si", 0.8333, 0.8333, 0.112], ["Si", 0.6667, 1.0, 0.112], ["Si", 0.8333, 0.3333, 0.112], ["Si", 0.0, 0.6667, 0.112], ["Si", 0.0, 0.1667, 0.112], ["C", 0.1667, 0.6667, 0.126], ["C", 0.3333, 0.0, 0.126], ["C", 0.1667, 0.1667, 0.126], ["C", 0.3333, 0.5, 0.126], ["C", 0.5, 0.8333, 0.126], ["C", 0.5, 0.3333, 0.126], ["C", 0.6667, 0.6667, 0.126], ["C", 0.8333, 0.0, 0.126], ["C", 0.6667, 0.1667, 0.126], ["C", 0.8333, 0.5, 0.126], ["C", 0.0, 0.8333, 0.126], ["C", 0.0, 0.3333, 0.126], ["Si", 0.1667, 0.6667, 0.168], ["Si", 0.3333, 0.0, 0.168], ["Si", 0.1667, 0.1667, 0.168], ["Si", 0.3333, 0.5, 0.168], ["Si", 0.5, 0.8333, 0.168], ["Si", 0.5, 0.3333, 0.168], ["Si", 0.6667, 0.6667, 0.168], ["Si", 0.8333, 0.0, 0.168], ["Si", 0.6667, 0.1667, 0.168], ["Si", 0.8333, 0.5, 0.168], ["Si", 0.0, 0.8333, 0.168], ["Si", 0.0, 0.3333, 0.168], ["C", 1.0, 0.5, 0.1818], ["C", 0.1667, 0.8333, 0.1818], ["C", 0.0, 0.0, 0.1818], ["C", 0.1667, 0.3333, 0.1818], ["C", 0.3333, 0.6667, 0.1818], ["C", 0.3333, 0.1667, 0.1818], ["C", 0.5, 0.5, 0.1818], ["C", 0.6667, 0.8333, 0.1818], ["C", 0.5, 1.0, 0.1818], ["C", 0.6667, 0.3333, 0.1818], ["C", 0.8333, 0.6667, 0.1818], ["C", 0.8333, 0.1667, 0.1818], ["Si", 1.0, 0.5, 0.2239], ["Si", 0.1667, 0.8333, 0.2239], ["Si", 0.0, 0.0, 0.2239], ["Si", 0.1667, 0.3333, 0.2239], ["Si", 0.3333, 0.6667, 0.2239], ["Si", 0.3333, 0.1667, 0.2239], ["Si", 0.5, 0.5, 0.2239], ["Si", 0.6667, 0.8333, 0.2239], ["Si", 0.5, 1.0, 0.2239], ["Si", 0.6667, 0.3333, 0.2239], ["Si", 0.8333, 0.6667, 0.2239], ["Si", 0.8333, 0.1667, 0.2239], ["C", 0.1667, 0.6667, 0.2379], ["C", 0.3333, 0.0, 0.2379], ["C", 0.1667, 0.1667, 0.2379], ["C", 0.3333, 0.5, 0.2379], ["C", 0.5, 0.8333, 0.2379], ["C", 0.5, 0.3333, 0.2379], ["C", 0.6667, 0.6667, 0.2379], ["C", 0.8333, 0.0, 0.2379], ["C", 0.6667, 0.1667, 0.2379], ["C", 0.8333, 0.5, 0.2379], ["C", 0.0, 0.8333, 0.2379], ["C", 0.0, 0.3333, 0.2379], ["H", 0.1667, 0.6667, 0.2617], ["H", 0.3333, 0.0, 0.2617], ["H", 0.1667, 0.1667, 0.2617], ["H", 0.3333, 0.5, 0.2617], ["H", 0.5, 0.8333, 0.2617], ["H", 0.5, 0.3333, 0.2617], ["H", 0.6667, 0.6667, 0.2617], ["H", 0.8333, 0.0, 0.2617], ["H", 0.6667, 0.1667, 0.2617], ["H", 0.8333, 0.5, 0.2617], ["H", 0.0, 0.8333, 0.2617], ["H", 0.0, 0.3333, 0.2617], ["Al", 0.2054, 0.1236, 0.8019], ["Al", 0.3191, 0.7211, 0.7272], ["O", 0.5225, 0.2051, 0.7486], ["O", 0.8534, 0.6182, 0.6984], ["O", 0.6857, 0.4877, 0.8546], ["O", 0.1339, 0.602, 0.7166], ["O", 0.4175, 0.8472, 0.8991], ["O", 0.0027, 0.0698, 0.802], ["O", 0.8592, 0.8728, 0.8577], ["O", 0.1348, 0.9031, 0.7029], ["Al", 0.4719, 0.1002, 0.8318], ["Al", 0.4836, 0.2572, 0.9387], ["O", 0.2397, 0.1622, 0.9069], ["Al", 0.7032, 0.5462, 0.937], ["O", 0.9462, 0.022, 0.7266], ["O", 0.3925, 0.6266, 0.7464], ["Al", 0.9555, 0.4538, 0.9256], ["O", 0.3408, 0.6692, 0.9645], ["O", 0.6868, 0.3332, 0.6437], ["O", 0.3613, 0.5641, 0.9125], ["O", 0.1059, 0.3751, 0.7539], ["Al", 0.3481, 0.5489, 0.8448], ["O", 0.9875, 0.5005, 0.9635], ["O", 0.4451, 0.1956, 0.8619], ["O", 0.6806, 0.9603, 0.7078], ["O", 0.7609, 0.5135, 0.7984], ["O", 0.9998, 0.7282, 0.7558], ["Al", 0.9182, 0.3261, 0.7637], ["O", 0.1127, 0.6268, 0.9155], ["O", 0.6574, 0.8349, 0.6471], ["O", 0.2458, 0.1856, 0.7033], ["Al", 0.4595, 0.5459, 0.7214], ["O", 0.7507, 0.2265, 0.6916], ["O", 0.5039, 0.9378, 0.8355], ["O", 0.6108, 0.2456, 0.8126], ["O", 0.8387, 0.6764, 0.9628], ["O", 0.915, 0.0093, 0.9139], ["Al", 0.5101, 0.557, 0.8941], ["O", 0.9933, 0.4751, 0.6467], ["O", 0.1596, 0.8205, 0.6456], ["In", 0.6911, 0.6714, 0.8342], ["Al", 0.0035, 0.3445, 0.8295], ["O", 0.8489, 0.538, 0.9191], ["O", 0.4563, 0.1008, 0.699], ["O", 0.4656, 0.4107, 0.7409], ["O", 0.5368, 0.7017, 0.8651], ["Al", 0.0964, 0.031, 0.9271], ["O", 0.8122, 0.1493, 0.7487], ["O", 0.5969, 0.653, 0.6954], ["Al", 0.1184, 0.033, 0.7266], ["O", 0.3004, 0.4741, 0.6979], ["O", 0.9271, 0.3022, 0.9085], ["O", 0.5062, 0.0281, 0.6466], ["Al", 0.8957, 0.3119, 0.6667], ["O", 0.0045, 0.2833, 0.6947], ["O", 0.1889, 0.3579, 0.9631], ["In", 0.296, 0.464, 0.7809], ["O", 0.5013, 0.5153, 0.9627], ["Al", 0.6781, 0.5475, 0.6777], ["Al", 0.2758, 0.6677, 0.9002], ["Al", 0.8236, 0.1959, 0.8803], ["O", 0.1675, 0.129, 0.8438], ["O", 0.258, 0.6452, 0.8596], ["Al", 0.3399, 0.5168, 0.9504], ["O", 0.3156, 0.0372, 0.8097], ["O", 0.9369, 0.1861, 0.8521], ["O", 0.3371, 0.175, 0.963], ["Al", 0.9012, 0.6885, 0.7893], ["In", 0.5711, 0.0103, 0.9272], ["O", 0.8843, 0.3004, 0.8007], ["Al", 0.9597, 0.5986, 0.7273], ["In", 0.5518, 0.349, 0.7811], ["O", 0.8264, 0.1567, 0.9626], ["O", 0.3265, 0.6398, 0.6441], ["In", 0.575, 0.0444, 0.7414], ["O", 0.3801, 0.4245, 0.866], ["O", 0.8535, 0.1663, 0.6435], ["Al", 0.1309, 0.4289, 0.7161], ["Al", 0.7718, 0.4008, 0.83], ["O", 0.6879, 0.8661, 0.9618], ["O", 0.012, 0.02, 0.964], ["Al", 0.1926, 0.169, 0.6649], ["Al", 0.5909, 0.8178, 0.6832], ["Al", 0.4707, 0.8109, 0.8037], ["O", 0.1794, 0.0445, 0.763], ["O", 0.6048, 0.9149, 0.7772], ["Al", 0.9779, 0.0487, 0.8414], ["O", 0.5652, 0.1935, 0.9133], ["O", 0.6938, 0.6796, 0.9093], ["Al", 0.5968, 0.214, 0.6737], ["O", 0.3448, 0.3095, 0.7957], ["O", 0.1936, 0.3243, 0.6456], ["In", 0.3241, 0.9137, 0.6775], ["O", 0.6449, 0.3672, 0.9622], ["O", 0.1445, 0.8267, 0.9626], ["O", 0.6886, 0.0143, 0.8885], ["O", 0.8015, 0.6556, 0.6456], ["Al", 0.8558, 0.8358, 0.8971], ["O", 0.1897, 0.4344, 0.8219], ["O", 0.3518, 0.8785, 0.7445], ["O", 0.3288, 0.1587, 0.6453], ["Al", 0.8509, 0.1197, 0.7114], ["Al", 0.445, 0.2534, 0.7179], ["In", 0.2116, 0.8698, 0.7779], ["Al", 0.8518, 0.0168, 0.9495], ["Al", 0.3372, 0.4977, 0.6597], ["O", 0.4818, 0.0111, 0.9649], ["Al", 0.6103, 0.3229, 0.8818], ["O", 0.4123, 0.7845, 0.6931], ["O", 0.0163, 0.8458, 0.913], ["O", 0.5699, 0.3663, 0.6897], ["Al", 0.1382, 0.6559, 0.8301], ["In", 0.9805, 0.8012, 0.6713], ["O", 0.8747, 0.4315, 0.7429], ["Al", 0.2996, 0.2265, 0.871], ["O", 0.051, 0.7487, 0.814], ["O", 0.7953, 0.775, 0.7932], ["O", 0.5429, 0.4124, 0.9117], ["O", 0.9759, 0.493, 0.8391], ["Al", 0.0146, 0.7073, 0.9364], ["O", 0.0292, 0.0115, 0.6484], ["O", 0.2779, 0.7281, 0.8006], ["O", 0.7352, 0.2807, 0.8631], ["Al", 0.5376, 0.8733, 0.8698], ["O", 0.4961, 0.5004, 0.6456], ["O", 0.468, 0.639, 0.812], ["In", 0.8295, 0.9713, 0.7715]]}, "structure_after_r2scan": {"lattice_angstrom": [[9.228, 5.328, 0.0], [-9.228, 5.328, 0.0], [0.0, 0.0, 44.977]], "sites_fractional": [["Si", 0.9971, 0.4907, 0.6114], ["Si", 0.1634, 0.8265, 0.6093], ["Si", 0.002, 0.9975, 0.6105], ["Si", 0.1668, 0.3259, 0.6077], ["Si", 0.3309, 0.6611, 0.6087], ["Si", 0.3348, 0.1626, 0.6088], ["Si", 0.501, 0.4961, 0.6083], ["Si", 0.663, 0.8297, 0.6107], ["Si", 0.5018, 0.0028, 0.6099], ["Si", 0.6678, 0.3329, 0.6081], ["Si", 0.8267, 0.6613, 0.6095], ["Si", 0.8341, 0.1608, 0.6089], ["C", 0.1633, 0.6603, 0.5962], ["C", 0.3313, 0.9948, 0.5956], ["C", 0.1663, 0.161, 0.595], ["C", 0.3328, 0.495, 0.5948], ["C", 0.498, 0.8322, 0.5964], ["C", 0.4995, 0.3297, 0.5947], ["C", 0.6644, 0.6644, 0.5952], ["C", 0.8333, 0.9937, 0.5963], ["C", 0.6684, 0.1655, 0.5951], ["C", 0.8351, 0.4994, 0.5958], ["C", 0.9967, 0.8289, 0.5967], ["C", 0.0014, 0.3291, 0.5953], ["Si", 0.1656, 0.6652, 0.5538], ["Si", 0.333, 0.9989, 0.5535], ["Si", 0.1661, 0.1653, 0.5531], ["Si", 0.3332, 0.499, 0.553], ["Si", 0.4997, 0.8336, 0.5539], ["Si", 0.4997, 0.3327, 0.553], ["Si", 0.6662, 0.6664, 0.5534], ["Si", 0.8335, 0.9985, 0.5539], ["Si", 0.6668, 0.1663, 0.5534], ["Si", 0.8342, 0.5002, 0.5536], ["Si", 0.999, 0.8325, 0.5538], ["Si", 0.0004, 0.3331, 0.5534], ["C", 0.1667, 0.5, 0.5394], ["C", 0.3333, 0.8333, 0.5394], ["C", 0.1667, 1.0, 0.5394], ["C", 0.3333, 0.3333, 0.5394], ["C", 0.5, 0.6667, 0.5394], ["C", 0.5, 0.1667, 0.5394], ["C", 0.6667, 0.5, 0.5394], ["C", 0.8333, 0.8333, 0.5394], ["C", 0.6667, 1.0, 0.5394], ["C", 0.8333, 0.3333, 0.5394], ["C", 0.0, 0.6667, 0.5394], ["C", 0.0, 0.1667, 0.5394], ["Si", 0.1667, 0.5, 0.4973], ["Si", 0.3333, 0.8333, 0.4973], ["Si", 0.1667, 1.0, 0.4973], ["Si", 0.3333, 0.3333, 0.4973], ["Si", 0.5, 0.6667, 0.4973], ["Si", 0.5, 0.1667, 0.4973], ["Si", 0.6667, 0.5, 0.4973], ["Si", 0.8333, 0.8333, 0.4973], ["Si", 0.6667, 1.0, 0.4973], ["Si", 0.8333, 0.3333, 0.4973], ["Si", 0.0, 0.6667, 0.4973], ["Si", 0.0, 0.1667, 0.4973], ["C", 0.1667, 0.6667, 0.4833], ["C", 0.3333, 0.0, 0.4833], ["C", 0.1667, 0.1667, 0.4833], ["C", 0.3333, 0.5, 0.4833], ["C", 0.5, 0.8333, 0.4833], ["C", 0.5, 0.3333, 0.4833], ["C", 0.6667, 0.6667, 0.4833], ["C", 0.8333, 0.0, 0.4833], ["C", 0.6667, 0.1667, 0.4833], ["C", 0.8333, 0.5, 0.4833], ["C", 0.0, 0.8333, 0.4833], ["C", 0.0, 0.3333, 0.4833], ["Si", 0.1667, 0.6667, 0.4413], ["Si", 0.3333, 0.0, 0.4413], ["Si", 0.1667, 0.1667, 0.4413], ["Si", 0.3333, 0.5, 0.4413], ["Si", 0.5, 0.8333, 0.4413], ["Si", 0.5, 0.3333, 0.4413], ["Si", 0.6667, 0.6667, 0.4413], ["Si", 0.8333, 0.0, 0.4413], ["Si", 0.6667, 0.1667, 0.4413], ["Si", 0.8333, 0.5, 0.4413], ["Si", 0.0, 0.8333, 0.4413], ["Si", 0.0, 0.3333, 0.4413], ["C", 1.0, 0.5, 0.4275], ["C", 0.1667, 0.8333, 0.4275], ["C", 0.0, 0.0, 0.4275], ["C", 0.1667, 0.3333, 0.4275], ["C", 0.3333, 0.6667, 0.4275], ["C", 0.3333, 0.1667, 0.4275], ["C", 0.5, 0.5, 0.4275], ["C", 0.6667, 0.8333, 0.4275], ["C", 0.5, 1.0, 0.4275], ["C", 0.6667, 0.3333, 0.4275], ["C", 0.8333, 0.6667, 0.4275], ["C", 0.8333, 0.1667, 0.4275], ["Si", 1.0, 0.5, 0.3854], ["Si", 0.1667, 0.8333, 0.3854], ["Si", 0.0, 0.0, 0.3854], ["Si", 0.1667, 0.3333, 0.3854], ["Si", 0.3333, 0.6667, 0.3854], ["Si", 0.3333, 0.1667, 0.3854], ["Si", 0.5, 0.5, 0.3854], ["Si", 0.6667, 0.8333, 0.3854], ["Si", 0.5, 1.0, 0.3854], ["Si", 0.6667, 0.3333, 0.3854], ["Si", 0.8333, 0.6667, 0.3854], ["Si", 0.8333, 0.1667, 0.3854], ["C", 0.1667, 0.6667, 0.3713], ["C", 0.3333, 0.0, 0.3713], ["C", 0.1667, 0.1667, 0.3713], ["C", 0.3333, 0.5, 0.3713], ["C", 0.5, 0.8333, 0.3713], ["C", 0.5, 0.3333, 0.3713], ["C", 0.6667, 0.6667, 0.3713], ["C", 0.8333, 0.0, 0.3713], ["C", 0.6667, 0.1667, 0.3713], ["C", 0.8333, 0.5, 0.3713], ["C", 0.0, 0.8333, 0.3713], ["C", 0.0, 0.3333, 0.3713], ["H", 0.1667, 0.6667, 0.3476], ["H", 0.3333, 0.0, 0.3476], ["H", 0.1667, 0.1667, 0.3476], ["H", 0.3333, 0.5, 0.3476], ["H", 0.5, 0.8333, 0.3476], ["H", 0.5, 0.3333, 0.3476], ["H", 0.6667, 0.6667, 0.3476], ["H", 0.8333, 0.0, 0.3476], ["H", 0.6667, 0.1667, 0.3476], ["H", 0.8333, 0.5, 0.3476], ["H", 0.0, 0.8333, 0.3476], ["H", 0.0, 0.3333, 0.3476], ["Si", 0.9987, 0.5013, 0.0], ["Si", 0.1633, 0.8324, 0.9984], ["Si", 0.005, 0.0043, 0.0014], ["Si", 0.1687, 0.3386, 0.9999], ["Si", 0.3351, 0.6714, 0.9999], ["Si", 0.3328, 0.1697, 0.0001], ["Si", 0.5022, 0.5038, 0.0004], ["Si", 0.6676, 0.8428, 0.9982], ["Si", 0.4974, 0.0074, 0.0008], ["Si", 0.6653, 0.3401, 0.0007], ["Si", 0.8335, 0.6692, 0.9996], ["Si", 0.8345, 0.1713, 0.0003], ["C", 0.1667, 0.6685, 0.0133], ["C", 0.3288, 0.0004, 0.0139], ["C", 0.1681, 0.1713, 0.0141], ["C", 0.3359, 0.5045, 0.0144], ["C", 0.5015, 0.8405, 0.013], ["C", 0.499, 0.3367, 0.0147], ["C", 0.668, 0.6737, 0.0124], ["C", 0.8354, 0.0033, 0.0138], ["C", 0.6675, 0.1725, 0.0136], ["C", 0.8332, 0.5035, 0.0142], ["C", 0.9996, 0.8351, 0.0137], ["C", 0.0007, 0.3364, 0.0138], ["Si", 0.1667, 0.667, 0.0555], ["Si", 0.3318, 0.9993, 0.0558], ["Si", 0.1672, 0.1677, 0.056], ["Si", 0.3337, 0.5005, 0.056], ["Si", 0.5004, 0.8345, 0.0556], ["Si", 0.4995, 0.3338, 0.0562], ["Si", 0.667, 0.6684, 0.0554], ["Si", 0.8334, 0.0, 0.0559], ["Si", 0.667, 0.1681, 0.0559], ["Si", 0.8331, 0.5004, 0.056], ["Si", 0.9999, 0.8332, 0.0558], ["Si", 0.0002, 0.3339, 0.0558], ["C", 0.1667, 0.5, 0.0699], ["C", 0.3333, 0.8333, 0.0699], ["C", 0.1667, 1.0, 0.0699], ["C", 0.3333, 0.3333, 0.0699], ["C", 0.5, 0.6667, 0.0699], ["C", 0.5, 0.1667, 0.0699], ["C", 0.6667, 0.5, 0.0699], ["C", 0.8333, 0.8333, 0.0699], ["C", 0.6667, 1.0, 0.0699], ["C", 0.8333, 0.3333, 0.0699], ["C", 0.0, 0.6667, 0.0699], ["C", 0.0, 0.1667, 0.0699], ["Si", 0.1667, 0.5, 0.112], ["Si", 0.3333, 0.8333, 0.112], ["Si", 0.1667, 1.0, 0.112], ["Si", 0.3333, 0.3333, 0.112], ["Si", 0.5, 0.6667, 0.112], ["Si", 0.5, 0.1667, 0.112], ["Si", 0.6667, 0.5, 0.112], ["Si", 0.8333, 0.8333, 0.112], ["Si", 0.6667, 1.0, 0.112], ["Si", 0.8333, 0.3333, 0.112], ["Si", 0.0, 0.6667, 0.112], ["Si", 0.0, 0.1667, 0.112], ["C", 0.1667, 0.6667, 0.126], ["C", 0.3333, 0.0, 0.126], ["C", 0.1667, 0.1667, 0.126], ["C", 0.3333, 0.5, 0.126], ["C", 0.5, 0.8333, 0.126], ["C", 0.5, 0.3333, 0.126], ["C", 0.6667, 0.6667, 0.126], ["C", 0.8333, 0.0, 0.126], ["C", 0.6667, 0.1667, 0.126], ["C", 0.8333, 0.5, 0.126], ["C", 0.0, 0.8333, 0.126], ["C", 0.0, 0.3333, 0.126], ["Si", 0.1667, 0.6667, 0.168], ["Si", 0.3333, 0.0, 0.168], ["Si", 0.1667, 0.1667, 0.168], ["Si", 0.3333, 0.5, 0.168], ["Si", 0.5, 0.8333, 0.168], ["Si", 0.5, 0.3333, 0.168], ["Si", 0.6667, 0.6667, 0.168], ["Si", 0.8333, 0.0, 0.168], ["Si", 0.6667, 0.1667, 0.168], ["Si", 0.8333, 0.5, 0.168], ["Si", 0.0, 0.8333, 0.168], ["Si", 0.0, 0.3333, 0.168], ["C", 1.0, 0.5, 0.1818], ["C", 0.1667, 0.8333, 0.1818], ["C", 0.0, 0.0, 0.1818], ["C", 0.1667, 0.3333, 0.1818], ["C", 0.3333, 0.6667, 0.1818], ["C", 0.3333, 0.1667, 0.1818], ["C", 0.5, 0.5, 0.1818], ["C", 0.6667, 0.8333, 0.1818], ["C", 0.5, 1.0, 0.1818], ["C", 0.6667, 0.3333, 0.1818], ["C", 0.8333, 0.6667, 0.1818], ["C", 0.8333, 0.1667, 0.1818], ["Si", 1.0, 0.5, 0.2239], ["Si", 0.1667, 0.8333, 0.2239], ["Si", 0.0, 0.0, 0.2239], ["Si", 0.1667, 0.3333, 0.2239], ["Si", 0.3333, 0.6667, 0.2239], ["Si", 0.3333, 0.1667, 0.2239], ["Si", 0.5, 0.5, 0.2239], ["Si", 0.6667, 0.8333, 0.2239], ["Si", 0.5, 1.0, 0.2239], ["Si", 0.6667, 0.3333, 0.2239], ["Si", 0.8333, 0.6667, 0.2239], ["Si", 0.8333, 0.1667, 0.2239], ["C", 0.1667, 0.6667, 0.2379], ["C", 0.3333, 0.0, 0.2379], ["C", 0.1667, 0.1667, 0.2379], ["C", 0.3333, 0.5, 0.2379], ["C", 0.5, 0.8333, 0.2379], ["C", 0.5, 0.3333, 0.2379], ["C", 0.6667, 0.6667, 0.2379], ["C", 0.8333, 0.0, 0.2379], ["C", 0.6667, 0.1667, 0.2379], ["C", 0.8333, 0.5, 0.2379], ["C", 0.0, 0.8333, 0.2379], ["C", 0.0, 0.3333, 0.2379], ["H", 0.1667, 0.6667, 0.2617], ["H", 0.3333, 0.0, 0.2617], ["H", 0.1667, 0.1667, 0.2617], ["H", 0.3333, 0.5, 0.2617], ["H", 0.5, 0.8333, 0.2617], ["H", 0.5, 0.3333, 0.2617], ["H", 0.6667, 0.6667, 0.2617], ["H", 0.8333, 0.0, 0.2617], ["H", 0.6667, 0.1667, 0.2617], ["H", 0.8333, 0.5, 0.2617], ["H", 0.0, 0.8333, 0.2617], ["H", 0.0, 0.3333, 0.2617], ["Al", 0.2028, 0.0951, 0.8031], ["Al", 0.3164, 0.7039, 0.7276], ["O", 0.5235, 0.1886, 0.7482], ["O", 0.8497, 0.5965, 0.6993], ["O", 0.6767, 0.4628, 0.8575], ["O", 0.1294, 0.5768, 0.718], ["O", 0.4048, 0.8096, 0.8985], ["O", 0.0031, 0.0342, 0.8054], ["O", 0.8512, 0.8411, 0.8597], ["O", 0.1467, 0.8715, 0.7046], ["Al", 0.4682, 0.0714, 0.8322], ["Al", 0.4931, 0.2039, 0.9443], ["O", 0.2224, 0.1203, 0.9068], ["Al", 0.6897, 0.5157, 0.9379], ["O", 0.9579, 0.9718, 0.7104], ["O", 0.3896, 0.6063, 0.7458], ["Al", 0.9466, 0.4243, 0.9269], ["O", 0.3496, 0.667, 0.9639], ["O", 0.6687, 0.3447, 0.644], ["O", 0.3528, 0.5352, 0.9122], ["O", 0.1109, 0.3455, 0.7521], ["Al", 0.3337, 0.5101, 0.8436], ["O", 0.9878, 0.5017, 0.9639], ["O", 0.4438, 0.165, 0.8632], ["O", 0.6849, 0.9581, 0.7027], ["O", 0.7455, 0.4957, 0.8016], ["O", 0.9878, 0.6995, 0.7569], ["Al", 0.9227, 0.2851, 0.7614], ["O", 0.103, 0.5957, 0.9154], ["O", 0.6545, 0.8254, 0.6464], ["O", 0.2465, 0.1668, 0.7034], ["Al", 0.4603, 0.5283, 0.7205], ["O", 0.7403, 0.2433, 0.6914], ["O", 0.4942, 0.9057, 0.836], ["O", 0.6142, 0.2209, 0.8143], ["O", 0.8311, 0.6562, 0.963], ["O", 0.9069, 0.982, 0.9142], ["Al", 0.5, 0.5198, 0.8943], ["O", 0.9854, 0.4634, 0.6475], ["O", 0.1515, 0.8173, 0.646], ["In", 0.6818, 0.643, 0.835], ["Al", 0.993, 0.2958, 0.8266], ["O", 0.8366, 0.5042, 0.9204], ["O", 0.4529, 0.0871, 0.6987], ["O", 0.4519, 0.3908, 0.7431], ["O", 0.5277, 0.6694, 0.865], ["Al", 0.0836, 0.9941, 0.9279], ["O", 0.8277, 0.1088, 0.7451], ["O", 0.5989, 0.6426, 0.6956], ["Al", 0.1265, 0.0051, 0.7248], ["O", 0.3009, 0.4578, 0.6969], ["O", 0.9227, 0.2708, 0.9104], ["O", 0.5047, 0.0272, 0.6464], ["Al", 0.8879, 0.3011, 0.6684], ["O", 0.9949, 0.2608, 0.6952], ["O", 0.186, 0.3563, 0.9639], ["In", 0.3019, 0.4326, 0.7788], ["O", 0.5035, 0.5085, 0.9632], ["Al", 0.6792, 0.5305, 0.6759], ["Al", 0.2606, 0.6299, 0.8984], ["Al", 0.8169, 0.1668, 0.8818], ["O", 0.168, 0.0965, 0.8455], ["O", 0.2362, 0.6009, 0.8584], ["Al", 0.3417, 0.5075, 0.9507], ["O", 0.3137, 0.0092, 0.8094], ["O", 0.9306, 0.1533, 0.8537], ["O", 0.3386, 0.1702, 0.964], ["Al", 0.8904, 0.6696, 0.7904], ["In", 0.5503, 0.9562, 0.9292], ["O", 0.8837, 0.2086, 0.7966], ["Al", 0.9507, 0.5681, 0.7284], ["In", 0.5502, 0.3214, 0.7824], ["O", 0.8379, 0.1633, 0.964], ["O", 0.3245, 0.637, 0.6446], ["In", 0.5789, 0.035, 0.7341], ["O", 0.3693, 0.3909, 0.8664], ["O", 0.843, 0.1587, 0.6443], ["Al", 0.1321, 0.4078, 0.7151], ["Al", 0.7576, 0.3805, 0.8334], ["O", 0.683, 0.8778, 0.9607], ["O", 0.0076, 0.012, 0.9641], ["Al", 0.1922, 0.1635, 0.6648], ["Al", 0.589, 0.8014, 0.6821], ["Al", 0.4554, 0.7799, 0.803], ["O", 0.1703, 0.0204, 0.7627], ["O", 0.5927, 0.8987, 0.7788], ["Al", 0.9793, 0.0165, 0.8449], ["O", 0.5667, 0.157, 0.9146], ["O", 0.6793, 0.6485, 0.9105], ["Al", 0.5847, 0.2115, 0.6722], ["O", 0.345, 0.2801, 0.7977], ["O", 0.191, 0.3196, 0.6456], ["In", 0.3231, 0.8965, 0.6759], ["O", 0.6461, 0.3491, 0.964], ["O", 0.1408, 0.818, 0.9624], ["O", 0.6781, 0.9839, 0.8894], ["O", 0.8064, 0.6579, 0.6466], ["Al", 0.8419, 0.8039, 0.8989], ["O", 0.1803, 0.396, 0.82], ["O", 0.3563, 0.862, 0.7458], ["O", 0.3321, 0.1606, 0.6453], ["Al", 0.8703, 0.0751, 0.7087], ["Al", 0.4391, 0.2375, 0.7186], ["In", 0.2031, 0.8432, 0.7771], ["Al", 0.8581, 0.0254, 0.9482], ["Al", 0.3364, 0.4921, 0.6586], ["O", 0.4916, 0.0316, 0.9646], ["Al", 0.6037, 0.2912, 0.8851], ["O", 0.4146, 0.7741, 0.6943], ["O", 0.9994, 0.8094, 0.9144], ["O", 0.554, 0.3587, 0.6911], ["Al", 0.1212, 0.6153, 0.8276], ["In", 0.9743, 0.8026, 0.6753], ["O", 0.8772, 0.4061, 0.748], ["Al", 0.2969, 0.194, 0.8727], ["O", 0.0382, 0.7172, 0.8153], ["O", 0.7857, 0.7583, 0.7961], ["O", 0.5354, 0.3777, 0.9128], ["O", 0.9564, 0.4425, 0.8313], ["Al", 0.0036, 0.6752, 0.9388], ["O", 0.0308, 0.0095, 0.6482], ["O", 0.2633, 0.6965, 0.7998], ["O", 0.7372, 0.2629, 0.8658], ["Al", 0.5317, 0.8422, 0.8698], ["O", 0.4958, 0.4973, 0.6452], ["O", 0.454, 0.6083, 0.8116], ["In", 0.8103, 0.9754, 0.7837]]}, "definitions": "The barrier for holes is the channel's valence edge less the insulator's, and that for electrons is the insulator's conduction edge less the channel's. By our own rule, the glass's valence edge passes over one filled level for every 20 anions, which in oxides usually puts it 0.2 to 0.7 eV under the highest, and with nitrogen can put it further. Its conduction edge passes over up to as many empty levels that are spread over fewer than ten atoms.", "run_times": ["r²SCAN and HSE06 on the channel's crystal (8 atoms): 8 s on 16 vCPUs (Intel Xeon).", "melt, quench and vibrations of the glass with PET-MAD, 6 runs (125 atoms): 2,620 to 3,454 s each on 4 vCPUs (AMD EPYC).", "r²SCAN relaxation of the glass in the DFT code, 6 runs (125 atoms): 129 to 639 s each on 16 vCPUs (AMD EPYC, Intel Xeon).", "levels of the glass in the DFT code, once with HSE06 and twice with dielectric-dependent PBE0, 6 runs (125 atoms): 150 to 293 s each on 16 vCPUs (AMD EPYC, Intel Xeon).", "melt and quench of the insulator on the channel with PET-MAD, 10 runs (295 atoms): 730 to 3,241 s each on 16 vCPUs (AMD EPYC, Intel Xeon).", "r²SCAN relaxation of the stack in the DFT code, 10 runs (391 atoms): 128 to 475 s each on 16 vCPUs (AMD EPYC, Intel Xeon)."]}